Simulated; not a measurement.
{"material": "amorphous Hf₆₀Al₄₀ oxynitride with 50% N", "nominal_atomic_percent": {"Al": 16.39, "Hf": 24.59, "N": 29.51, "O": 29.51}, "how_its_cells_were_made": "The learned potential PET-MAD-S 1.6 cooled 6 melts of about 100 atoms (starting temperature 4100 to 4500 K) at 91 to 99 K/ps, with its pressure corrected to DFT's, to 45% of their starting temperature, and then to 300 K in a few ps. VASP, in r²SCAN+rVV10 without spin, then relaxed each glass's atoms and volume at 0 K. Springs kept the hot anions from pairing. So fast a quench leaves more disorder than a real glass has, and the composition may really crystallise or unmix.", "cell": "Number 5 of 6. One cell's values scatter about the glass's.", "atoms_in_the_cell": {"Al": 16, "Hf": 25, "N": 30, "O": 29}, "structure": {"method": "A learned potential's quench, last relaxed in r²SCAN+rVV10 by our DFT code.", "cubic_cell_side_angstrom": 10.732, "positions_angstrom": {"Al": [[7.04, 5.73, 0.42], [6.76, 2.23, 6.87], [1.32, 7.11, 2.93], [3.15, 7.19, 8.46], [4.97, 0.07, 2.29], [2.12, 5.45, 5.04], [1.37, 8.32, 5.72], [2.12, 9.72, 8.71], [5.01, 8.51, 10.52], [10.33, 10.62, 9.84], [9.55, 2.42, 8.45], [10.29, 8.68, 1.39], [10.12, 5.31, 5.62], [9.5, 5.83, 3.0], [2.96, 10.63, 5.66], [8.47, 5.36, 8.32]], "Hf": [[4.31, 3.01, 4.64], [4.25, 3.86, 10.04], [8.03, 0.21, 1.58], [1.63, 2.0, 10.48], [3.94, 1.75, 7.62], [8.96, 2.55, 4.02], [6.99, 5.46, 4.14], [10.26, 5.48, 0.29], [8.24, 8.08, 5.91], [4.52, 5.49, 2.08], [6.98, 8.01, 2.48], [4.49, 7.51, 5.03], [6.56, 0.83, 9.57], [10.3, 10.68, 6.06], [1.59, 3.84, 2.1], [6.1, 2.67, 1.97], [1.17, 2.64, 5.78], [6.6, 0.01, 4.92], [5.18, 9.5, 7.46], [7.82, 8.66, 9.97], [10.38, 7.93, 8.27], [2.62, 9.49, 0.89], [5.13, 5.22, 7.17], [1.41, 4.59, 8.5], [1.03, 0.25, 3.03]], "N": [[5.23, 1.5, 3.59], [1.61, 10.67, 10.27], [8.25, 7.19, 3.98], [2.38, 7.28, 4.65], [8.41, 10.72, 10.21], [3.4, 5.37, 8.65], [5.06, 2.25, 9.24], [5.43, 4.23, 3.34], [0.01, 1.58, 4.44], [6.05, 0.93, 0.86], [8.04, 2.16, 2.31], [3.21, 3.29, 0.92], [3.27, 8.4, 9.81], [1.28, 8.86, 2.22], [5.26, 3.26, 6.47], [0.99, 4.67, 6.39], [8.85, 4.5, 4.52], [8.39, 8.13, 8.12], [2.27, 2.72, 8.57], [1.33, 10.06, 5.09], [2.95, 1.73, 5.67], [8.54, 10.09, 5.36], [10.49, 6.86, 1.72], [6.33, 7.4, 0.36], [5.35, 6.93, 3.26], [5.99, 9.56, 9.35], [6.66, 9.96, 2.97], [3.3, 10.45, 7.54], [5.7, 4.52, 0.6], [5.88, 0.6, 7.01]], "O": [[7.61, 1.93, 5.34], [4.44, 7.46, 7.22], [10.42, 1.7, 9.79], [6.78, 5.01, 8.22], [10.43, 1.82, 7.03], [0.43, 6.33, 9.3], [8.48, 5.86, 10.09], [2.47, 5.82, 2.24], [7.83, 2.12, 8.28], [0.26, 6.02, 4.18], [10.31, 4.35, 2.07], [1.79, 8.04, 7.56], [7.85, 5.61, 2.02], [3.84, 5.34, 5.49], [1.03, 1.93, 1.79], [2.2, 3.8, 4.1], [0.96, 4.11, 10.61], [8.47, 8.72, 1.29], [6.29, 6.24, 5.81], [6.32, 8.8, 5.85], [3.03, 0.22, 2.3], [9.78, 4.14, 8.56], [0.18, 10.05, 8.12], [4.23, 9.59, 5.04], [4.6, 9.28, 1.32], [10.25, 8.79, 10.23], [9.24, 6.13, 6.88], [10.07, 10.49, 1.99], [10.38, 8.33, 6.17]]}}, "density": {"method": "The volume that VASP's r²SCAN+rVV10 gave after the learned potential's quench.", "known_error": "It was 4% from the measured density (root mean square) in 45 oxide glasses and dense films.", "g_per_cm3": 7.76}, "thermal_conductivity": {"method": "Calculated by the harmonic theory of Allen and Feldman, in r²SCAN+rVV10 without spin, by our plane-wave PAW DFT code. That relaxed the cell's atoms again at its volume, to 0.003 eV/Å, and found its force constants by perturbation theory, at 500 eV and Γ. They were interpolated to 4×4×4 wavevectors, with the long-ranged forces of the Born charges. A mode's diffusivity sums its couplings to the others by the heat flux, and we gave that sum's delta function a Gaussian's standard deviation of 1.3 meV, which is four spacings of the lower half of the modes. The modes have Bose–Einstein statistics, and the structure is frozen at every temperature. Anharmonicity, the long free paths of sound waves, any electrons' heat and a film's interfaces are left out.", "known_error": "It usually reads low, and it failed its check on films. For about 55 bulk oxide glasses at room temperature, it gave a median 0.8 of the measured value, and 0.65 to 1.1 for eight in ten. About a quarter of those were measured as diffusivities, which we multiplied by our own heat capacities. For 19 oxide and nitride films the median was 0.8 too, but that range was 0.5 to 1.6, and it predicted the changes between one laboratory's films no better than assuming none. In–Zn and In–Ga–Zn oxides read 0.45 to 0.75, and no oxide of Hf or Zr could be checked. Other temperatures are nearly unchecked, and the cold values can be much lower still, as Si₃N₄'s was at 100 K.", "at_300_k_w_per_m_k": 0.749, "along_x_y_and_z_at_300_k_w_per_m_k": [0.749, 0.738, 0.761], "by_temperature_w_per_m_k": {"100 K": 0.333, "150 K": 0.473, "200 K": 0.589, "250 K": 0.68, "300 K": 0.749, "400 K": 0.84, "500 K": 0.893, "600 K": 0.925}}, "dielectric_response": {"method": "Perturbation theory in r²SCAN+rVV10 by our DFT code, on a shifted 2×2×2 mesh, with the ions' part from the harmonic modes at Γ. One soft mode can dominate that part in a cell.", "known_error": "These weren't themselves checked against measurements. In 356 oxide cells both constants were a median 2% above those of a method in VASP, whose static constant erred by about 25% against measured oxides. That one was 1.6 to 1.8 times too high for five of nine films with much La or Zr, and only 0.4 to 0.6 of the four highest measured constants, those of Nb₂O₅, SrTa₂O₆, LaLuO₃ and a bismuth borate.", "electronic_dielectric_constant": 5.07, "static_dielectric_constant": 18.7, "mean_born_charges_e": {"Al": 2.95, "Hf": 4.52, "N": -2.98, "O": -2.44}}, "run_times": ["r²SCAN+rVV10 relaxation, perturbation theory with a field and Allen–Feldman sums in our DFT code (100 atoms): 679 s on 16 vCPUs (AMD EPYC)."]}